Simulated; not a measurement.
{"formula": "Hf2ZnGe2", "space_group": "C2/m", "property": "relaxed structure and formation energy", "method": {"name": "r²SCAN", "program": "dft", "known_error": "On alloys and other crystals with few anions or none in our tests, it missed measured formation enthalpies by 0.05 eV per atom and volumes by 1.5% on average. Its competing phases and elements may have used any of our builds. Put on one zero, their energies agreed within 0.13 meV per atom in nine of ten, but about one magnetic run in fifty ended in another state."}, "notes": ["A learned potential took the relaxation's first steps, and DFT finished it. No distortion of lower symmetry was looked for, except any that an order of spins or orbitals brings, so the crystal may be unstable against one.", "The values with spin–orbit coupling rest on a further run, with no atom moved. All the others leave it out.", "The hull is built from a list of measured and predicted phases of these elements, in the same method. Most of those were relaxed by a learned potential and then loosely by DFT, which in a few left the potential's cell as it was.", "In our tests the cohesive energies of 22 transition metals missed by 0.4 eV per atom on average, and a compound carries its elements' errors in proportion.", "The states at the Fermi level are averaged over about 0.1 eV.", "A label such as Hf1 counts that element's sites, in the structure's order.", "The formation energy is relative to hcp Hf, hcp Zn and diamond Ge.", "Our list of phases has no other structure of this formula, so none was compared."], "values": {"formation_energy_eV_per_atom": -0.506, "energy_above_hull_meV_per_atom": 48, "cohesive_energy_eV_per_atom": 4.9, "band_gap_eV": 0.0, "states_at_fermi_level_per_eV_per_atom": 0.21, "unenhanced_sommerfeld_coefficient_mJ_per_K2_per_mol_of_atoms": 0.5, "density_g_per_cm3": 10.91, "volume_Å3_per_atom": 17.27, "magnetic_order": "none", "formation_energy_with_spin_orbit_eV_per_atom": -0.508, "band_gap_with_spin_orbit_eV": 0.0, "states_at_fermi_level_with_spin_orbit_per_eV_per_atom": 0.17, "dimensions_of_bonding": 3, "is_polar": false, "nearest_neighbours_Å": {"Zn–Ge": 2.46, "Hf–Ge": 2.74}, "neighbours": {"Hf1": "6 Ge (2 at 2.77, 2 at 2.82 and 2 at 2.91 Å), 3 Zn (2 at 2.93 and 1 at 2.94 Å) and 5 Hf at 3.31 to 3.74 Å [1 more Ge at 3.50 Å]", "Hf2": "6 Ge at 2.74 to 3.08 Å, 2 Zn at 2.83 Å and 7 Hf at 3.41 to 3.74 Å", "Zn": "4 Ge (2 at 2.46, 1 at 2.47 and 1 at 2.59 Å) and 5 Hf (2 at 2.83, 2 at 2.93 and 1 at 2.94 Å)", "Ge1": "3 Zn (2 at 2.46 and 1 at 2.59 Å), 1 Ge at 2.62 Å and 5 Hf (2 at 2.82, 1 at 2.89 and 2 at 2.91 Å)", "Ge2": "1 Zn at 2.47 Å, 1 Ge at 2.56 Å and 7 Hf at 2.74 to 3.08 Å"}, "shortest_distances_of_other_pairs_Å": {"Zn–Zn": 3.62}, "lowest_mixture_of_other_formulas": [{"formula": "HfZnGe", "space_group": "I4/mmm", "share_of_atoms": 0.6, "formation_energy_eV_per_atom": -0.463, "structure_is_by_analogy": true}, {"formula": "Hf5Ge4", "space_group": "Pnma", "share_of_atoms": 0.3, "formation_energy_eV_per_atom": -0.763, "structure_is_from": "the Materials Project"}, {"formula": "HfGe2", "space_group": "Cmcm", "share_of_atoms": 0.1, "formation_energy_eV_per_atom": -0.479, "structure_is_from": "the Materials Project"}], "energy_above_that_mixture_meV_per_atom": 48}, "structure": {"cell": {"a": 10.269, "b": 3.87, "c": 9.663, "beta": 115.87}, "sites": [["Hf", "4i", 0.0159, 0, 0.1781], ["Hf", "4i", 0.1913, 0, 0.608], ["Zn", "4i", 0.3001, 0, 0.1738], ["Ge", "4i", 0.3583, 0, 0.9388], ["Ge", "4i", 0.4569, 0, 0.6058]], "relaxed_in": "r²SCAN", "before_relaxation": {"source": "a calculated one from the Alexandria database", "space_group": "C2/m", "cell": {"a": 10.347, "b": 3.894, "c": 9.71, "beta": 115.63}, "sites": [["Hf", "4i", 0.016, 0, 0.1781], ["Hf", "4i", 0.1901, 0, 0.6069], ["Zn", "4i", 0.3009, 0, 0.1753], ["Ge", "4i", 0.3585, 0, 0.9388], ["Ge", "4i", 0.4553, 0, 0.6056]]}}, "notes_on_the_results": {"notes": ["No lower state came from starting with parallel spins.", "It has no gap, as the valence and conduction bands overlap, by at least 0.35 eV.", "With spin–orbit coupling it has no gap, as the valence and conduction bands overlap by at least 0.20 eV. Without it there is none, as they overlap by at least 0.35 eV. The two overlaps come from different k-points, so a change in them needn't all be the coupling's."]}, "run_times": {"relaxation_and_ground_state": ["The learned potential PET-MAD, first guess at the structure, which DFT may not use (10 atoms): 9 s on 4 vCPUs (AMD EPYC).", "r²SCAN single point, 2 runs (10 atoms): 23 s (200 k-points, light settings) and 39 s (64 k-points, spin-polarised) on 4 vCPUs (Intel Xeon).", "r²SCAN single point, 3 runs (10 atoms): from 6 s (200 k-points, spin-polarised, light settings) to 9 s (540 k-points) on 16 vCPUs (AMD EPYC), summing to 23 s.", "r²SCAN relaxation (10 atoms, 240 k-points, 6 steps): 28 s on 16 vCPUs (Intel Xeon).", "r²SCAN single point with band energies, 4 runs (10 atoms, 288 k-points): from 7 s (bands at 60 k-points) to 33 s (bands at 1,237 k-points) on 16 vCPUs, summing to 79 s.", "r²SCAN single point with density of states (10 atoms, 135 k-points, 1,080-point k-mesh for the density of states): 13 s on 16 vCPUs (AMD EPYC).", "r²SCAN+SOC single point with density of states (10 atoms, 135 k-points, 1,080-point k-mesh for the density of states): 1.8 min on 16 vCPUs (Intel Xeon).", "r²SCAN+SOC single point with band energies (10 atoms, 135 k-points, bands at 13 k-points): 17 s on 16 vCPUs (Intel Xeon).", "Together these used 76 vCPU-minutes."]}}